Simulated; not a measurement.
{"formula": "K2YPuTe4", "space_group": "P2/m", "property": "magnetic ground state among collinear orders", "method": {"name": "r²SCAN+rVV10", "program": "dft", "known_error": "On compounds of Ce, Yb and the actinides in our tests, it told rightly whether a magnet has a net moment or is an antiferromagnet in 29 of 41, and gave moments to 30 of 43 that have no magnetic order."}, "notes": ["The moments are spins alone, and a site's is that within a sphere whose radius is about 0.4 of its atom's shortest bond.", "The values with spin–orbit coupling rest on a further run, with no atom moved and the spins started along c. All the others leave it out. A small change in an actinide's spin doesn't show that the coupling matters little.", "A partly filled 5f shell has several states in r²SCAN, and a calculation can end in one that is up to 0.1 eV per atom above the lowest, with another gap and another ranking of the magnetic orders.", "The moments on plutonium are the spins alone, without the orbital moment, which opposes the spin and is usually as large or larger. The real moments on plutonium, and their order, may be quite different, or they may vanish. With five 5f electrons plutonium's real moment is about 1 μB at most, and with six it is zero, so a larger spin here doesn't mean a larger real moment.", "With moments on an open 5f shell, the gap in r²SCAN+rVV10 was typically one to two thirds of HSE06's in our tests, both without spin–orbit coupling, which may narrow them."], "caution": "Some of these results are doubtful; see the notes after them.", "structure": {"cell": {"a": 7.811, "b": 4.544, "c": 8.479, "beta": 108.03}, "sites": [["K", "1a", 0, 0, 0], ["K", "1e", 0.5, 0.5, 0], ["Y", "1f", 0, 0.5, 0.5], ["Pu", "1g", 0.5, 0, 0.5], ["Te", "2m", 0.2333, 0, 0.7124], ["Te", "2n", 0.2577, 0.5, 0.2863]], "relaxed_in": "r²SCAN+rVV10", "starting_structure": "a calculated one from the Alexandria database"}, "values": {"magnetic_order": "antiferromagnetic", "kind_of_order_is_decided_in_this_method": true, "net_moment_μB_per_formula_unit": 0.0, "site_moments_μB": {"Pu": [4.96, -4.96]}, "with_spin_orbit": {"sizes_of_spin_moments_μB": {"Pu": 4.79}}, "without_it_on_the_same_k_points": {"sizes_of_spin_moments_μB": {"Pu": 4.96}}, "list_of_orders": [{"order": "the ground state's order (spins opposed in all of the Pu–Pu pairs at 4.54 Å, none at 7.81 Å and none at 8.48 Å)", "energy_meV_per_magnetic_atom": -2.2}, {"order": "spins opposed in all of the Pu–Pu pairs at 4.54 Å, all at 7.81 Å and all at 8.48 Å", "energy_meV_per_magnetic_atom": -2.0}, {"order": "spins opposed in all of the Pu–Pu pairs at 4.54 Å, all at 7.81 Å and none at 8.48 Å", "energy_meV_per_magnetic_atom": -1.9}, {"order": "spins opposed in all of the Pu–Pu pairs at 4.54 Å, none at 7.81 Å and all at 8.48 Å", "energy_meV_per_magnetic_atom": -1.4}, {"order": "parallel spins", "energy_meV_per_magnetic_atom": 0}]}, "ground_state": {"method": "r²SCAN+rVV10", "program": "dft", "energy_above_hull_meV_per_atom": 0}, "notes_on_the_results": {"notes": ["By their coarse meshes of k-points, the list's energies can be several meV off.", "Spins are opposed in all of the Pu–Pu pairs at 4.54 Å. The spins form alternating (010) layers, 4.5 Å apart.", "This is the lowest state found from eight collinear starts. The list's distances and energies, per Pu, are from rougher runs with fewer k-points, on the structure relaxed from parallel spins. With the full k-points, and relaxed only where that promised a gain, this state lies 1.7 meV per Pu below parallel spins. Relaxing this order promised next to no gain, so its structure is the one to which the parallel start relaxed. The list leaves out further states, from −0.7 up."]}}